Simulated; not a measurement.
{"subject": "InGaZnO₄ with Ti on 4% of the In sites (4.9×10²⁰ cm⁻³)", "series": ["Dopants on 4% of the In sites of InGaZnO₄ (4.9×10²⁰ cm⁻³)", "Ti on In in InGaZnO₄"], "host": {"name": "InGaZnO₄", "space_group": "R3m", "conventional_vectors_ang": {"a": [-1.655, 2.867, 0.0], "b": [3.311, 0.0, 0.0], "c": [0.0, 0.0, -25.765]}, "about": "Its lattice was relaxed beforehand in our DFT code, with r²SCAN. It's a crystal with its Ga and Zn in separate layers. Real IGZO has those mixed, and in transistors is mostly amorphous.", "conduction_edge_at": "Γ", "valence_edge_at": "0.33 of the way from Γ to Z"}, "cell": {"about": "One neutral dopant in a periodic cell with the undoped lattice, so the dopants form an ordered array, all of them substitutional, with no pairs, clusters or compensating defects. It doesn't show whether so much can be dissolved, or how much of it would be active in a real sample. In particular, one neutral dopant can't form a negative DX centre by taking another's electron.", "formula": "Zn25In24Ga25O100Ti", "nearest_dopants_apart_ang": 12.8, "vectors_ang": [[0.0, -9.557, -8.588], [8.277, -4.779, 8.588], [-8.277, -4.779, 8.588]]}, "structure": {"method": "r²SCAN in VASP 6.6.1 (our patched build), on a k-mesh of 3×3×3, through Γ, with our own optimiser. PBEsol first relaxed 6 starts with no symmetry in a cell of 63 atoms: the dopant on its site, with its neighbours moved out or in, with a bond broken in either of two ways, and shaken. r²SCAN then relaxed the lowest few there, each with the symmetry that it nearly had, and the best once more with no symmetry and a bond stretched. The lowest, and up to three others that might be lower at this concentration, were then relaxed in this cell. A form with less symmetry is taken only if it's lower by about 0.03 eV. In r²SCAN, a dopant whose valence differs from the replaced atom's began with a moment, and unless one is given lost it, or was lower without it. A hybrid's own relaxation, which wasn't run, might trap a carrier that this leaves free.", "site": "In site, beside 6 O", "point_group": "3m", "keeps_the_site's_symmetry": true, "dopant's_move_ang": 0.09, "bonds_ang": ["O 1.959", "O 1.959", "O 1.959", "O 2.074", "O 2.074", "O 2.074"], "the_replaced_atom's_bonds_ang": ["O 2.185", "O 2.185", "O 2.185", "O 2.191", "O 2.191", "O 2.191"], "atoms_near_the_dopant_ang": ["Ti 0.000 0.000 0.000", "O 0.000 -1.715 0.947", "O -1.485 0.858 0.946", "O 1.485 0.858 0.946", "O 1.504 -0.868 -1.133", "O -1.504 -0.868 -1.133", "O 0.000 1.737 -1.133", "O 0.000 0.000 -3.239", "In 3.292 -0.010 -0.118", "In -3.293 -0.010 -0.118", "In -1.654 -2.847 -0.118", "In 1.654 -2.847 -0.118", "In 1.638 2.856 -0.118", "In -1.638 2.856 -0.118", "Zn 0.000 -1.895 2.953", "Zn 1.641 0.947 2.953", "Zn -1.641 0.947 2.953", "O 0.000 0.000 3.530", "Ga 1.637 -0.945 -3.122", "Ga -1.638 -0.945 -3.122", "Ga 0.000 1.891 -3.122", "O 3.281 -1.894 0.946", "O -3.281 -1.894 0.946", "O 0.000 3.789 0.946", "O 0.000 -3.791 -1.136", "O 3.283 1.895 -1.136", "O -3.283 1.895 -1.136"]}, "lattice_strain": {"method": "r²SCAN in VASP 6.6.1 (our patched build): the doped cell's stress, less the undoped cell's and corrected for the plane waves' cutoff and the forces left on its atoms, over the host's stiffness. This is the strain that would free the cell, to first order, averaged over the dopant's orientations. It includes the free carriers' own effect. The bands below are at the undoped lattice, and the gap's further change is the undoped host's under this strain, in r²SCAN.", "known_error": "Against measured lattices, for 17 dopants in Si, Ge, diamond, GaAs, GaSb and two oxides, the median error in the strain over the dopants' density was 0.25 Å³, or 9%, with every sign right, which passed our check. In those oxides, Nb's in SrTiO₃ was 1% too large, and Sn's in In₂O₃ 37% too small. It has no layered host.", "mean_linear_strain_percent": -0.027, "by_axis_percent": {"across c": -0.076, "along c": 0.071}, "linear_strain_over_the_dopants'_density_ang3": -0.55, "gap's_further_change_eV": 0.001}, "bands": {"method": "Each method is a self-consistent run in VASP 6.6.1 (our patched build) on the structure above, with a Gaussian smearing of 0.08 eV and no spin–orbit coupling. Our own script unfolds its orbitals by projecting them on the host's Bloch states. A doped cell's band edge is where most of the weight of the host's edge state has gone, so the dopant's own states may lie in the gap beyond it. Where the dopant splits degenerate states, an edge or valley is the mean of those that fold onto one k-point of the cell. Changes are from the same cell with no dopant, and an edge's own shift is against the mean potential at the cores of the host's atoms beyond the dopant's neighbours. A share on an atom is that of the weight within all the atoms' spheres. Carriers count as free where over half of their orbital (or 35%, if that gives a whole number of them) lies on the host's few states nearest the edge, or nearly all on its nearest dozen, and the edge itself holds some. Two filled orbitals that share one such state evenly count as one. The plane waves reach 430 eV, with the PAW files Ga_d_GW, In_d_GW, O_GW, Ti_sv and Zn_GW. The undoped host's Fermi surface for that many carriers comes from fine k-meshes of its primitive cell, in the same method, at 0 K, and gives the rigid bands' values. The unfolded band's shift and slope at one pair of k-points then give the values with the dopant, and those with the same carriers in a uniform background in its place. Those points lie away from the array's Bragg planes, on HSE06's surface for the nearest of 0.5, 1, 2 or 3 carriers in the cell. An ordered array also slows an orbital just by mixing in the host's states that it folds nearby, as a random alloy wouldn't. So the slope is divided by that which the same mixture of up to 14 of the nearest would have in the rigid bands. The Fermi level and the edges keep the array's repulsion between those states, except among nearly level ones, whose mean is taken. The optical mass is ne²/ε₀ωp², with ωp unscreened, so a measured plasma edge lies lower by about √ε∞. It has no enhancement by phonons. None of these functionals has the carriers' dynamical screening, which narrows a real doped crystal's gap, and only the hybrid has part of their exchange. The absorption edge is the lowest vertical transition that the carriers don't block, whether or not it's allowed, with no excitons or band tails. The band that holds no carriers is taken to shift as its edge does. The array folds host states near the conduction edge onto each other, and the dopant's self-consistent potential mixes them. The scattering potential is the root-mean-square matrix element between those that first become nearly level, about 0.80 eV from the edge and 0.50 Å⁻¹ apart, times the cell's volume. Where a second band is nearly level at the same wavevector, the mean includes the element with it too, which may be zero by symmetry. In the Born approximation the rate of scattering between them goes as its square. It isn't a mobility, and says nothing of scattering between other states. It's left out where the dopant mixes them strongly with further levels. Levels are from the doped cell's valence edge, and their ranges are over the k-points that were run. The dopant's own are the states with over a quarter of their weight on it, within the energies that were looked at.", "known_error": "The masses missed our check against measured plasma energies: for 10 pairs of host and dopant, HSE06's median error was 32%, and the meta-GGAs' 19 to 34%. In HSE06, Mo in In₂O₃ got no mass, and counts as a miss. P in Ge was within 1%, Sn in In₂O₃ about 10% too light, C in GaAs 45% too heavy, and Nb in SrTiO₃ 65% too light. Two labs' masses for Al in ZnO themselves differ by a factor of 1.8. The rise of the absorption edge, or of the Fermi level over the valence edge, missed our check: for 10 donors in oxides and GaN, HSE06's was always above the measured one, by a median of 0.24 eV, or 82%, and the meta-GGAs' by 0.23 to 0.29 eV. It had the right order in 39 of the 41 pairs of one lab's samples that differ by over 0.05 eV. The gap's narrowing by carriers missed our check: for Si in β-Ga₂O₃ and Zn in GaAs, HSE06 gave only about 12% of that inferred from measurements, and the meta-GGAs about 5%. Which of a dopant's carriers are bound, and its own levels, weren't checked against measurements, and one dopant in a cell can't be a mixture of charge states. Mo on 6.25% of In₂O₃'s In sites has no free electrons here in HSE06, though measured Mo-doped films have 2 to 5×10²⁰ cm⁻³. In our tests on F in ZnO and Al in Si, a cutoff of 620 eV with finer grids moved the meta-GGAs' change of gap, Fermi level and mass by at most 1%. For Al in 54 atoms of Si, a finer k-mesh moved HSE06's by 3%, 1% and under 1%. The array's shape matters. For 147 dopants in two shapes of cell, scaled to one concentration, r²SCAN's change of gap differed by a median of 0.012 eV (28% of it), and for one in ten by over 0.04 eV, or more than its own size. Between two shapes of cell, for 120 donors and acceptors in r²SCAN, the dopant's effect on the Fermi level differed by a median of 0.006 eV (2% of its depth), and for one in ten by over 0.04 eV (9%). Its effect on the mass differed by under 4% of the mass for nine in ten.", "r²SCAN, a meta-GGA": {"k_mesh": "3×3×3, through Γ", "spin": "It was run without spin.", "outcome": "Each dopant gives 1 free electron to the host's conduction band, or 4.9×10²⁰ cm⁻³.", "undoped_gap_eV": 1.749, "gap_change_eV": 0.012, "conduction_edge": {"shift_eV": 0.016, "weight_kept_percent": 99, "on_the_dopant_percent": 0.6}, "valence_edge": {"shift_eV": 0.005, "weight_kept_percent": 99, "on_the_dopant_percent": 0.0}, "free_electrons": {"with_the_dopant": {"fermi_level_above_the_conduction_edge_eV": 0.735, "fermi_level_above_the_valence_edge_eV": 2.496, "absorption_edge's_rise_eV": 0.749, "optical_mass_in_electron_masses": 0.451, "unscreened_plasma_energy_eV": 1.22}, "undoped_in_a_uniform_background": {"gap_change_eV": -0.001, "fermi_level_above_the_conduction_edge_eV": 0.789, "absorption_edge's_rise_eV": 0.791, "optical_mass_in_electron_masses": 0.353, "unscreened_plasma_energy_eV": 1.38}, "undoped_with_rigid_bands": {"fermi_level_above_the_conduction_edge_eV": 0.788, "absorption_edge's_rise_eV": 0.79, "optical_mass_in_electron_masses": 0.354, "optical_mass_by_axis": {"across c": 0.354, "along c": 0.354}, "unscreened_plasma_energy_eV": 1.38, "states_at_the_fermi_level_per_eV_cm3": 1.1e+21}}, "band_at_the_fermi_surface": {"slope_over_the_undoped_band's": 0.78, "with_only_the_seven_nearest_put_down_to_the_array": 0.78, "with_the_array's_own_slowing": 0.78, "weight_kept_percent": 74, "on_the_dopant_percent": 17.0, "mostly_in_its_shell": "d", "on_the_replaced_atom_when_undoped_percent": 1.2}, "scattering_potential_for_electrons_eV_ang3": 13.0, "dopant's_own_levels": [{"shell": "d", "lies": "in the conduction band", "mean_eV": 2.8, "range_eV": [2.72, 2.84], "filled_percent": 0, "on_the_dopant_percent": 81}, {"shell": "d", "lies": "in the conduction band", "mean_eV": 4.96, "range_eV": [4.63, 5.22], "filled_percent": 0, "on_the_dopant_percent": 37}], "energies_looked_at_eV": [-1.2, 5.3]}, "TASK, a meta-GGA made for band gaps": {"k_mesh": "3×3×3, through Γ", "spin": "It was run without spin.", "outcome": "States that aren't host-like lie at the Fermi level and pin it, so each dopant gives about 0.84 free electrons to the host's conduction band, or 4.1×10²⁰ cm⁻³. That is our estimate of what the band holds once it has one Fermi level with those states, whose own levels are held fixed. The run's coarse k-mesh counts 0.86. It's more sensitive still to the dopant's bonds, which are r²SCAN's in every method. ", "undoped_gap_eV": 2.669, "gap_change_eV": 0.003, "conduction_edge": {"shift_eV": 0.003, "weight_kept_percent": 99, "on_the_dopant_percent": 0.7}, "valence_edge": {"shift_eV": 0.0, "weight_kept_percent": 99, "on_the_dopant_percent": 0.0}, "free_electrons": {"with_the_dopant": {"fermi_level_above_the_conduction_edge_eV": 0.646, "fermi_level_above_the_valence_edge_eV": 3.319, "absorption_edge's_rise_eV": 0.651}, "undoped_with_rigid_bands": {"fermi_level_above_the_conduction_edge_eV": 0.646, "absorption_edge's_rise_eV": 0.648, "optical_mass_in_electron_masses": 0.358, "optical_mass_by_axis": {"across c": 0.355, "along c": 0.363}, "unscreened_plasma_energy_eV": 1.26, "states_at_the_fermi_level_per_eV_cm3": 1.1e+21}}, "dopant's_own_levels": [{"shell": "d", "lies": "in the conduction band", "mean_eV": 3.35, "range_eV": [3.29, 3.35], "filled_percent": 10, "on_the_dopant_percent": 80}, {"shell": "d", "lies": "in the conduction band", "mean_eV": 3.48, "range_eV": [3.38, 3.51], "filled_percent": 0, "on_the_dopant_percent": 83}, {"shell": "d", "lies": "in the conduction band", "mean_eV": 5.5, "range_eV": [5.33, 5.66], "filled_percent": 0, "on_the_dopant_percent": 47}], "energies_looked_at_eV": [-1.2, 6.2], "notes": ["We couldn't follow the unfolded band at the sampled k-points, where the dopant mixes strongly with it or another band crosses it, so it's given no mass, and its Fermi level takes the host's band as rigid beyond the edge."]}, "LAK, a meta-GGA made for gaps and bonding": {"k_mesh": "3×3×3, through Γ", "spin": "It was run without spin.", "outcome": "Each dopant gives 1 free electron to the host's conduction band, or 4.9×10²⁰ cm⁻³.", "undoped_gap_eV": 1.98, "gap_change_eV": 0.013, "conduction_edge": {"shift_eV": 0.018, "weight_kept_percent": 99, "on_the_dopant_percent": 0.7}, "valence_edge": {"shift_eV": 0.004, "weight_kept_percent": 99, "on_the_dopant_percent": 0.0}, "free_electrons": {"with_the_dopant": {"fermi_level_above_the_conduction_edge_eV": 0.7, "fermi_level_above_the_valence_edge_eV": 2.693, "absorption_edge's_rise_eV": 0.715, "optical_mass_in_electron_masses": 0.509, "unscreened_plasma_energy_eV": 1.15}, "undoped_in_a_uniform_background": {"gap_change_eV": 0.006, "fermi_level_above_the_conduction_edge_eV": 0.763, "absorption_edge's_rise_eV": 0.771, "optical_mass_in_electron_masses": 0.358, "unscreened_plasma_energy_eV": 1.37}, "undoped_with_rigid_bands": {"fermi_level_above_the_conduction_edge_eV": 0.762, "absorption_edge's_rise_eV": 0.764, "optical_mass_in_electron_masses": 0.359, "optical_mass_by_axis": {"across c": 0.357, "along c": 0.361}, "unscreened_plasma_energy_eV": 1.37, "states_at_the_fermi_level_per_eV_cm3": 1.2e+21}}, "band_at_the_fermi_surface": {"slope_over_the_undoped_band's": 0.71, "with_only_the_seven_nearest_put_down_to_the_array": 0.7, "with_the_array's_own_slowing": 0.7, "weight_kept_percent": 64, "on_the_dopant_percent": 26.0, "mostly_in_its_shell": "d", "on_the_replaced_atom_when_undoped_percent": 1.1}, "scattering_potential_for_electrons_eV_ang3": 17.0, "dopant's_own_levels": [{"shell": "d", "lies": "in the conduction band", "mean_eV": 2.97, "range_eV": [2.87, 3.01], "filled_percent": 0, "on_the_dopant_percent": 82}, {"shell": "d", "lies": "in the conduction band", "mean_eV": 5.05, "range_eV": [4.76, 5.4], "filled_percent": 0, "on_the_dopant_percent": 36}], "energies_looked_at_eV": [-1.2, 5.5], "notes": ["The mass with the dopant is rough, and may change much with the cell, since the band keeps only 64% of its weight at the sampled k-points."]}, "no_result": {"HSE06": "It wasn't run in this cell."}, "agreement": "The methods disagree on the number of free carriers. At the undoped lattice the gap widens in r²SCAN and LAK, and changes by no more than 0.01 eV in TASK. Against the rigid bands', the optical mass rises in r²SCAN and LAK."}, "run_times": ["PBEsol relaxation of a doped cell in VASP, 6 runs (63 atoms): 490 to 1,572 s each on 8 vCPUs (AMD EPYC, Intel Xeon).", "r²SCAN relaxation of a doped cell in VASP, 12 runs (63 to 175 atoms): 1,396 to 22,817 s each on 32 vCPUs (AMD EPYC, Intel Xeon).", "r²SCAN bands of the doped cell in VASP (175 atoms): 3,656 s on 32 vCPUs (AMD EPYC).", "r²SCAN bands of the undoped cell in VASP (175 atoms): 2,347 s on 32 vCPUs (AMD EPYC).", "r²SCAN bands of the undoped cell with carriers in a uniform background in VASP (175 atoms): 4,016 s on 32 vCPUs (Intel Xeon).", "the doped cell's bands in VASP, with no result: 42,708 s on 32 vCPUs (AMD EPYC).", "TASK bands of the doped cell in VASP (175 atoms): 24,064 s on 32 vCPUs (AMD EPYC).", "TASK bands of the undoped cell in VASP (175 atoms): 14,621 s on 32 vCPUs (AMD EPYC).", "TASK bands of the undoped cell with carriers in a uniform background in VASP (175 atoms): 7,512 s on 32 vCPUs (AMD EPYC).", "LAK bands of the doped cell in VASP (175 atoms): 3,286 s on 32 vCPUs (Intel Xeon).", "LAK bands of the undoped cell in VASP (175 atoms): 4,769 s on 32 vCPUs (AMD EPYC).", "LAK bands of the undoped cell with carriers in a uniform background in VASP (175 atoms): 3,983 s on 32 vCPUs (AMD EPYC).", "r²SCAN stress of the doped cell in VASP (175 atoms): 13,090 s on 32 vCPUs (AMD EPYC).", "r²SCAN stress of the undoped cell in VASP (175 atoms): 6,287 s on 32 vCPUs (AMD EPYC)."]}